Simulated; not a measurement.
{"formula": "TbIrSi", "space_group": "Pnma", "property": "surface energy and work function", "of": {"face": "(1 0 1)", "termination": "Tb2Si, with Ir at 0.45 Å beneath it as cut"}, "method": {"name": "r²SCAN on a slab", "program": "our DFT code", "known_error": "In our r²SCAN tests, work functions were 0.2 eV too low on average and up to 0.7 (37 faces of 16 crystals), and five elements' mean surface energies within 21% of measurement; compounds' are untested."}, "notes": ["The surface stress is rough: in our test on one face of a metal, it went from 0.8 to 1.9 N/m with the mesh and the thickness.", "The cut breaks 14.0 Tb–Ir (3.01 to 3.33 Å), 14.0 Tb–Si (3.01 to 3.02 Å), 14.0 Tb–Tb (3.46 to 3.58 Å) and 4.7 Ir–Si (2.58 Å) bonds per nm², for the two new faces together.", "The slab is bare and stoichiometric. A learned potential (PET-OMat) chose its cut and starting positions, from which r²SCAN relaxed it. A reconstruction may have been missed, and no other thickness was tried.", "The values leave out spin–orbit coupling.", "The remaining notes are on the crystal's structure and ground state.", "Tb is calculated as trivalent, with its 4f electrons held in the core, so their moment and levels are left out. Its PAW file is pslibrary's, regenerated with an added f projector that was set by agreement with VASP.", "The ground state's values with spin–orbit coupling are our DFT code's without it, plus the changes that VASP finds in r²SCAN, since our DFT code can't add it with our PAW files that hold 4f electrons in the core."], "structure": {"cell": {"a": 6.906, "b": 4.248, "c": 7.348}, "sites": [["Tb", "4c", 0.0031, 0.25, 0.1858], ["Ir", "4c", 0.3459, 0.25, 0.9317], ["Si", "4c", 0.1988, 0.25, 0.6088]], "relaxed_in": "r²SCAN", "starting_structure": "a calculated one from the Materials Project", "slab": {"atoms": 36, "thickness_A": 15.1, "surface_cell": {"a": 4.25, "b": 10.08, "gamma": 90.0}}}, "values": {"surface_energy_J_per_m2": 1.27, "work_function_eV": 2.85, "tensile_surface_stress_averaged_over_directions_N_per_m": 1.5, "outer_atoms_move_out_from_slab_middle_A": {"Si": -0.12, "Tb": 0.01}}, "ground_state": {"method": "r²SCAN", "program": "our DFT code", "energy_above_hull_meV_per_atom": 0, "magnetic_order_without_4f_moments": "none"}, "run_times": {"this_property": ["The learned potential PET-OMat, first guess at the structure, which DFT may not use (12 atoms): 8 s on 4 vCPUs (Intel Xeon).", "The learned potential PET-OMat, screening and relaxations of candidate slabs, 3 runs (at most 112 atoms): from 38 s (1 face) to 3.5 min (14 faces) on 16 vCPUs (AMD EPYC), summing to 4.8 min.", "Our DFT code, r²SCAN relaxation in a fixed cell, 4 runs (cell with vacuum): from 43 s (24 atoms, 45 k-points, 5 steps) to 74 s (24 atoms, 45 k-points, 6 steps) on 16 vCPUs (Intel Xeon), summing to 3.9 min.", "Our DFT code, r²SCAN single point, 7 runs: from 19 s (12 atoms, 1,040 k-points) to 1.9 min (36 atoms, 78 k-points, cell with vacuum) on 16 vCPUs (Intel Xeon), summing to 6.1 min.", "Together these used 3.9 vCPU-hours.", "These runs were for 4 cuts of its faces together."]}}